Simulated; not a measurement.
{"formula": "ZrNb2Si", "space_group": "Cmcm", "property": "Bader charges", "method": {"name": "r²SCAN, with Bader's analysis of the density", "program": "our DFT code", "known_error": "In our tests on over 100 crystals, our DFT code's and VASP's mean charges of an element differed by 0.01 e in the median, and by about 0.3 e at most, in perchlorates, where our DFT code's match a calculation with all the electrons."}, "notes": ["A Bader charge is not an oxidation state: in a salt it's usually smaller, and in an alloy it also counts how the atoms share the space.", "Our own script averages the atoms' charges, and gives any maximum of the density on a bond between two like atoms of a non-metal or metalloid to those atoms.", "Electrons between the atoms, as in an electride, count as an atom's unless the density has a maximum there."], "structure": {"cell": {"a": 3.595, "b": 10.053, "c": 8.13}, "sites": [["Zr", "4c", 0, 0.047, 0.25], ["Nb", "8f", 0, 0.3549, 0.0495], ["Si", "4c", 0, 0.7601, 0.25]], "relaxed_in": "r²SCAN", "starting_structure": "a calculated one from the Alexandria database"}, "values": {"mean_charges_e": {"Zr": 1.24, "Nb": 0.21, "Si": -1.65}, "mean_basin_volumes_Å3": {"Zr": 15.8, "Nb": 19.0, "Si": 19.6}}, "ground_state": {"method": "r²SCAN", "program": "our DFT code", "energy_above_hull_meV_per_atom": 96, "magnetic_order": "none"}, "run_times": {"this_property": ["Our DFT code, r²SCAN single point with Bader charges (8 atoms, 600 k-points): 38 s on 4 vCPUs (Intel Xeon)."]}}